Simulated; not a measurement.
{"formula": "Sr4Pt3Bi8", "space_group": "P-4m2", "property": "electric field gradients and quadrupole couplings", "method": {"name": "r²SCAN+rVV10", "program": "dft", "known_error": "These runs use's own PAW data, which differ from the ground state's."}, "notes": ["Spin–orbit coupling is left out, which can move the gradients at and beside Pt and Bi. In our tests it moved some heavy elements' by next to nothing, and Bi's in Bi₂Se₃ by over half."], "caution": "Some of these results are doubtful; see the notes after them.", "values": {"sites": {"Sr1": {"Vzz_1e21_V_per_m2": -2.51, "asymmetry": 0.09, "isotope": "87Sr", "quadrupole_coupling_size_MHz": 18.5, "highest_NQR_line_MHz": 3.09}, "Sr2": {"Vzz_1e21_V_per_m2": 1.75, "asymmetry": 0.93, "isotope": "87Sr", "quadrupole_coupling_size_MHz": 12.9, "highest_NQR_line_MHz": 2.0}, "Pt1": {"Vzz_1e21_V_per_m2": 4.16, "asymmetry": 0.0}, "Pt2": {"Vzz_1e21_V_per_m2": 3.78, "asymmetry": 0.0}, "Pt3": {"Vzz_1e21_V_per_m2": 13.6, "asymmetry": 0.0}, "Bi1": {"Vzz_1e21_V_per_m2": -80.8, "asymmetry": 0.03, "Vzz_axis": "along c", "isotope": "209Bi", "quadrupole_coupling_size_MHz": 825, "highest_NQR_line_MHz": 137}, "Bi2": {"Vzz_1e21_V_per_m2": -89.0, "asymmetry": 0.01, "Vzz_axis": "along c", "isotope": "209Bi", "quadrupole_coupling_size_MHz": 908, "highest_NQR_line_MHz": 151}, "Bi3": {"Vzz_1e21_V_per_m2": 19.7, "asymmetry": 0.08, "Vzz_axis": "along c", "isotope": "209Bi", "quadrupole_coupling_size_MHz": 201, "highest_NQR_line_MHz": 33.5}, "Bi4": {"Vzz_1e21_V_per_m2": 20.3, "asymmetry": 0.08, "Vzz_axis": "along c", "isotope": "209Bi", "quadrupole_coupling_size_MHz": 207, "highest_NQR_line_MHz": 34.5}}}, "structure": {"cell": {"a": 4.695, "c": 20.287}, "sites": [["Sr", "2g", 0, 0.5, 0.1198], ["Sr", "2g", 0, 0.5, 0.6176], ["Pt", "1a", 0, 0, 0], ["Pt", "1b", 0.5, 0.5, 0], ["Pt", "1c", 0.5, 0.5, 0.5], ["Bi", "2e", 0, 0, 0.2493], ["Bi", "2f", 0.5, 0.5, 0.2501], ["Bi", "2g", 0, 0.5, 0.4353], ["Bi", "2g", 0, 0.5, 0.9272]], "relaxed_in": "r²SCAN+rVV10", "starting_structure": "a calculated one from the Alexandria database"}, "ground_state": {"method": "r²SCAN+rVV10", "program": "dft", "energy_above_hull_meV_per_atom": 82, "magnetic_order": "none"}, "notes_on_the_results": {"notes": ["The gradients are for atoms at rest. Vzz is the tensor's principal value of largest size. A coupling is the size of eQVzz/h, for the isotope's tabulated quadrupole moment Q (Stone, IAEA, INDC(NDS)-0833, 2021, and for Bi arXiv:2503.19488). A site's number counts its element's sites in the structure's order.", "At Bi1, a coarser mesh of k-points changes the gradient by 7%.", "By Löwdin's projections in the DFT code, Bi1's p orbital along the axis of Vzz holds 1.38 electrons, and the two across it 0.97 each on average; Bi2's p orbital along the axis of Vzz holds 1.40 electrons, and the two across it 0.96 each on average; Bi4's p orbital along the axis of Vzz holds 1.02 electrons, and the two across it 1.13 each on average. These counts move charge from anions to cations, so they compare only between sites with like neighbours, and to about 0.03 electron. In our tests such counts followed large changes of a gradient, but not always those of about 10%.", "The gradient at Pt1, Pt2 and Pt3 is what is left of large parts that cancel.", "At Sr1, Sr2, Pt1, Pt2 and Pt3, a coarser mesh of k-points may change the gradient by up to a quarter, or by 0.04 × 10²¹ V/m² where it is small.", "We haven't compared a gradient at Pt1, Pt2 and Pt3 with measurement, so the known error doesn't cover it.", "Where the asymmetry is near 1, Vzz's sign and axis say little."]}, "run_times": {"this_property": ["r²SCAN+rVV10 single point with electric field gradients (15 atoms, 400 k-points): 1.8 min on 4 vCPUs (Intel Xeon).", "r²SCAN+rVV10 single point with electric field gradients on a coarser k-mesh as a check (15 atoms, 256 k-points): 2.2 min on 4 vCPUs (Intel Xeon).", "r²SCAN+rVV10 single point (15 atoms, 256 k-points): 46 s on 16 vCPUs (Intel Xeon).", "Together these used 29 vCPU-minutes."]}}